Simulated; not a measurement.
{"reaction": "[Co(NO₃)(H₂O)₅]⁺ + NO₃⁻ ⇌ [Co(NO₃)₂(H₂O)₃] + 2 H₂O", "what": "Binding of NO₃⁻, to give Co(II) with 2 × nitrate, at a net charge of 0", "ligand": {"name": "nitrate", "as_a_neutral_molecule": "HNO₃", "SMILES_without_its_movable_protons,_and_with_its_donors_numbered": "[O-:1][N+]([O-:2])=[O:3]"}, "about": "An equilibrium in water at 25 °C and infinite dilution, of the sort that decides what wet etches, cleans and polishes dissolve and keep in solution. A complex here has one central atom, and is given in its lowest form found, with whatever number of bound waters that has. Ions and ligands are crossed to fill series, so many of these species would really precipitate, polymerise or react further, or form too slowly to be seen, and none of that is considered.", "series": ["Binding of NO₃⁻, to give M(II) with 2 × nitrate, at a net charge of 0", "Binding of L, with a charge of −1, to give Co(II) with 2 × L, at a net charge of 0", "Binding of NO₃⁻, to give Co(II) with n × nitrate, at a net charge of +2 − n"], "method": {"solvent": "There are two models of the water, both inside a continuum. The fuller one gives each solute 12 explicit outer waters, beyond any that are bound to its centre. The other has no outer waters. The continuum has no hydrogen bonds, and hydrates small or highly charged ions too weakly, so without outer waters a reaction that neutralises charge is often too favourable by many powers of ten.", "structures": "The learned potential OrbMol-v2, with a cheap continuum and corrections from DFT, searched the number of bound waters, the donors, the protons' places, the shape and the conformation. The lowest forms were then relaxed in B3LYP-D4 by PySCF, in C-PCM water with SMD's radii, with def2-SVP on H to F, def2-TZVP on heavier atoms (less the main groups' f functions), and diffuse functions on N, chalcogens and halogens. They were ranked by their free energy in ωB97M-V, the main method, less 8 kJ/mol for each bound water, which is our estimate of its gain from outer waters. The lowest was given outer waters, as were any close second and any likely form with one or two more bound waters, which may last only among outer ones. The lowest of those was then taken, by that method and the potential's vibrations, or by DFT's own where those were in doubt. It's used in every method. The model with no outer waters uses the form from which that cluster was begun, which needn't be its own lowest. Except under its clusters, a species is described below as it is with no outer waters.", "outer_waters": "The learned potential searched about 250 arrangements of the outer waters on that form, and B3LYP-D4 relaxed the whole of the likeliest cluster in which the solute keeps its protons and ligands. Its vibrations are from one-sided differences of DFT's forces, less the potential's estimate of their anharmonic error. A solute X has the chemical potential of X(H₂O)₁₂, less that of (H₂O)₁₂ at a twelfth of the liquid's concentration. One minimum so stands for the liquid's many arrangements. Bound waters may come off as it relaxes, which leaves more than 12 outer ones, and those further ones are subtracted at water's own chemical potential. The solute's conformation isn't searched again among the waters, so it may keep an inner hydrogen bond that they would really open. A free ligand, or an ion with only water's ligands, usually has the mean of two or three independent searches. Any CCSD(T) value with outer waters is ωB97M-V's, plus what CCSD(T) changes in the reaction without them, in which each proton is for this counted as H₃O⁺ less H₂O. There is none if a species has another form among the waters.", "free_energies": "All methods share the terms for nuclear motion: a rigid rotor with B3LYP-D4's unscaled harmonic vibrations, from differences of its forces, with Grimme's free-rotor entropy for modes under about 100 cm⁻¹. Small imaginary wavenumbers, which waters' nearly free turns often give, count as real. The terms include the spin's multiplicity and the symmetry number, which for a complex and its clusters is that of its donors on the nearest ideal polyhedron, halved if it's chiral and its ligand isn't. A linear complex has the whole molecule's, if that is larger. Other forms, conformers and orbital degeneracy aren't counted. Solutes are at 1 mol/L, and water is the pure liquid.", "energies": "Final energies are single points by PySCF, in the def2-TZVPD basis with density fitting, in SMD's continuum of water at 25 °C, with SMD18's radii for Br and I and at least 2 Å for each metal. Elements past Kr have def2's scalar-relativistic core potentials, and there is no other relativity, no spin–orbit coupling and no counterpoise correction. The second continuum is C-PCM, with 1.2 times the van der Waals radii (1.32 Å for H, and at least 2.4 Å for metals) and no surface tensions. The values in a vacuum are on the same structures. There most ions with two or more negative charges don't bind their last electrons, which only the basis holds in. Open shells are unrestricted. Several fillings of the centre's open shell were tried where its levels lie close.", "water": "With outer waters, a water molecule's chemical potential is the step from (H₂O)₁₂ to (H₂O)₁₃, by the means of about 16 searches of each. Without them, it's that of one molecule in the continuum, at 55.34 mol/L.", "properties": "Charges, spins and Wiberg's bond orders are of ωB97M-V's orbitals in SMD, in intrinsic atomic orbitals that are built on the free atoms' Hartree–Fock orbitals. The frontier levels are that calculation's too, where the lowest empty one is often a diffuse state, and the dipole is about the centre of mass.", "tests": "Of 464 species that were searched again with twice the starts, 13 came out over 14 kJ/mol lower with outer waters, which is 2.5 powers of ten in a constant, and 13 as much higher. The largest fall was 25 kJ/mol. Of 925 searches of outer waters on ions that had several, 1 ended over 25 kJ/mol above their middle one, or the lower of two. Such a stray is left out, but wouldn't be noticed in a complex with a ligand, which nearly always has only one. In 189 reactions with no outer waters, ωB97M-V/def2-QZVPPD was 2.9 kJ/mol from the main method on average (4.2% of their free energies' mean size). In 189 reactions with no outer waters, ωB97M-V by Psi4 was 0.9 kJ/mol from the main method on average (1.3% of their free energies' mean size).", "runs": "The runs below include those on rival forms, whose warnings needn't apply to the forms that are used."}, "results": [{"model": "with 12 outer waters", "equation": "[Co(NO₃)(H₂O)₅]⁺ + NO₃⁻ ⇌ [Co(NO₃)₂(H₂O)₃] + 2 H₂O", "known_error": "Against 553 binding constants that were measured, or follow from measured constants, ωB97M-V's values with 12 outer waters were 2.5 powers of ten off on average (50% of their mean size), with a mean error of +1.8. The other methods' average misses were: PBE0-D3(BJ) 3.3, r²SCAN-D4 2.9, CCSD(T) 2.5 (on 131). Between like-charged cases that differ only in the ion or the ligand, the 2741 changes were off by 67% of their measured mean size, and 92% of the 1754 of a power of ten or more had the right sign. Within one oxidation state, the 2708 changes were off by 67% of their measured mean size, and 92% of the 1736 of a power of ten or more had the right sign. The check of ωB97M-V, whose marks were 2 powers of ten, 50% and 85%, was missed. For the 270 with a ligand that we class, like this one, as binding by one donor, the mean error was +0.3, with a standard deviation of 1.9. For the 47 with this case's charges, the mean error was +0.0, with a standard deviation of 2.1. For the 52 with this ion, the mean error was +2.8, with a standard deviation of 2.4. For the 27 with this ligand, the mean error was +0.6, with a standard deviation of 1.5.", "scatter": "Independent searches of one solute's outer waters scatter by about 6 kJ/mol, which here is a standard deviation of about 1.5 in the value.", "log₁₀ K of binding": {"ωB97M-V": 0.7, "PBE0-D3(BJ)": 2.0, "r²SCAN-D4": 2.3}, "agreement": "The 3 methods agree in sign, and span 1.6. They share the structures and the model of the water, whose errors aren't in that spread."}, {"model": "with no outer waters", "equation": "[Co(NO₃)(H₂O)₅]⁺ + NO₃⁻ ⇌ [Co(NO₃)₂(H₂O)₃] + 2 H₂O", "known_error": "Against 553 binding constants that were measured, or follow from measured constants, ωB97M-V's values with no outer waters were 9.3 powers of ten off on average (185% of their mean size), with a mean error of +9.3. The other methods' average misses were: PBE0-D3(BJ) 10.0, r²SCAN-D4 10.1, LC-ωPBE-D3(BJ) 10.4, CCSD(T) 9.1 (on 188). Between like-charged cases that differ only in the ion or the ligand, the 2741 changes were off by 121% of their measured mean size, and 93% of the 1754 of a power of ten or more had the right sign. Within one oxidation state, the 2708 changes were off by 120% of their measured mean size, and 93% of the 1736 of a power of ten or more had the right sign. The check of ωB97M-V, whose marks were 2 powers of ten, 50% and 85%, was missed. For the 270 with a ligand that we class, like this one, as binding by one donor, the mean error was +6.9, with a standard deviation of 5.1. For the 47 with this case's charges, the mean error was +7.4, with a standard deviation of 4.2. For the 52 with this ion, the mean error was +7.8, with a standard deviation of 5.1. For the 27 with this ligand, the mean error was +2.0, with a standard deviation of 1.7.", "log₁₀ K of binding": {"ωB97M-V": 1.0, "PBE0-D3(BJ)": 0.0, "r²SCAN-D4": 1.9, "LC-ωPBE-D3(BJ)": 0.6}, "agreement": "The 4 methods agree in sign, and span 1.9, or 190% of ωB97M-V's value. They share the structures and the model of the water, whose errors aren't in that spread.", "in_another_continuum": {"ωB97M-V in C-PCM": 2.8}}], "free_energy's_parts_kJ_per_mol": {"ωB97M-V energy in a vacuum": -440.7, "ωB97M-V SMD solvation": 449.7, "B3LYP-D4 nuclear motion, with spin and symmetry": -14.9, "total with no outer waters": -5.9, "ωB97M-V change to the model with outer waters": 2.1, "total with 12 outer waters": -3.8}, "species": [{"species": "[Co(NO₃)(H₂O)₅]⁺", "spin": "quartet", "spins_tried": ["quartet"], "ωB97M-V_⟨S²⟩": 3.754, "coordination_number": 6, "shape": "octahedral", "opposite_each_other": ["H₂O and H₂O", "H₂O and H₂O", "H₂O and O of NO₃"], "bonds_to_the_centre": [{"donor": "O of NO₃", "B3LYP-D4_lengths_Å": [2.13], "ωB97M-V_bond_orders": [0.16]}, {"donor": "H₂O", "B3LYP-D4_lengths_Å": [2.112, 2.117, 2.117, 2.118, 2.123], "ωB97M-V_bond_orders": [0.17, 0.16, 0.16, 0.16, 0.16]}], "ωB97M-V_charges_e": {"Co": 1.43, "NO₃": -0.84, "H₂O, on average": 0.08}, "ωB97M-V_spin_on_the_centre": 2.8, "most_positive_proton": {"on": "O", "ωB97M-V_charge_e": 0.436, "B3LYP-D4_bond_length_Å": 0.971}, "ωB97M-V_levels_eV": {"highest filled": -10.348, "lowest empty": 0.422}, "ωB97M-V_dipole_D": 20.83, "ωB97M-V_SMD_solvation_energy_kJ_per_mol": -426.8, "B3LYP-D4_zero_point_energy_kJ_per_mol": 364.2, "symmetry_number": 4, "searched": {"relaxations by the learned potential": 704, "constitutions ranked by DFT": 31, "forms that DFT began to relax": 21}, "other_forms": [{"form": "[Co(NO₃)(H₂O)₄]⁺", "spin": "quartet", "shape": "octahedral", "donors": {"O of NO₃": 2, "H₂O": 4}, "free_energy_above_it_with_no_outer_waters_kJ_per_mol": {"ωB97M-V": 3.6, "PBE0-D3(BJ)": 3.6, "r²SCAN-D4": 3.6, "LC-ωPBE-D3(BJ)": 0.3}}], "its_clusters_with_outer_waters": [{"hydrogen_bonds_given_to_the_outer_waters": 9, "hydrogen_bonds_taken_from_them": 5, "ωB97M-V_charge_on_them_e": 0.35, "B3LYP-D4_bonds_to_the_centre_Å": {"O of NO₃": [2.158], "H₂O": [2.101, 2.121, 2.13, 2.131, 2.155]}, "ωB97M-V_chemical_potential_less_that_with_no_outer_waters_kJ_per_mol": -10.8}]}, {"species": "NO₃⁻", "spin": "singlet", "ωB97M-V_most_negative_donor's_charge_e": -0.6, "ωB97M-V_levels_eV": {"highest filled": -9.76, "lowest empty": 1.329}, "ωB97M-V_dipole_D": 0.0, "ωB97M-V_SMD_solvation_energy_kJ_per_mol": -255.6, "B3LYP-D4_zero_point_energy_kJ_per_mol": 36.6, "symmetry_number": 6, "searched": {"relaxations by the learned potential": 132, "constitutions ranked by DFT": 1, "forms that DFT began to relax": 1}, "its_clusters_with_outer_waters": [{"hydrogen_bonds_given_to_the_outer_waters": 0, "hydrogen_bonds_taken_from_them": 5, "ωB97M-V_charge_on_them_e": -0.22, "ωB97M-V_chemical_potential_less_that_with_no_outer_waters_kJ_per_mol": 8.0}, {"hydrogen_bonds_given_to_the_outer_waters": 0, "hydrogen_bonds_taken_from_them": 5, "ωB97M-V_charge_on_them_e": -0.22, "ωB97M-V_chemical_potential_less_that_with_no_outer_waters_kJ_per_mol": 6.3}, {"hydrogen_bonds_given_to_the_outer_waters": 0, "hydrogen_bonds_taken_from_them": 6, "ωB97M-V_charge_on_them_e": -0.24, "ωB97M-V_chemical_potential_less_that_with_no_outer_waters_kJ_per_mol": 8.5}]}, {"species": "[Co(NO₃)₂(H₂O)₃]", "spin": "quartet", "spins_tried": ["quartet"], "ωB97M-V_⟨S²⟩": 3.755, "coordination_number": 7, "shape": "distorted pentagonal bipyramidal", "opposite_each_other": ["H₂O and H₂O", "O of NO₃ and O of NO₃"], "bonds_to_the_centre": [{"donor": "O of NO₃", "B3LYP-D4_lengths_Å": [2.212, 2.228, 2.254, 2.271], "ωB97M-V_bond_orders": [0.14, 0.13, 0.13, 0.12]}, {"donor": "H₂O", "B3LYP-D4_lengths_Å": [2.122, 2.127, 2.134], "ωB97M-V_bond_orders": [0.16, 0.16, 0.15]}], "ωB97M-V_charges_e": {"Co": 1.42, "NO₃, on average": -0.84, "H₂O, on average": 0.09}, "ωB97M-V_spin_on_the_centre": 2.79, "most_positive_proton": {"on": "O", "ωB97M-V_charge_e": 0.435, "B3LYP-D4_bond_length_Å": 0.971}, "ωB97M-V_levels_eV": {"highest filled": -10.333, "lowest empty": 0.577}, "ωB97M-V_dipole_D": 14.01, "ωB97M-V_SMD_solvation_energy_kJ_per_mol": -171.1, "B3LYP-D4_zero_point_energy_kJ_per_mol": 276.9, "symmetry_number": 2, "searched": {"relaxations by the learned potential": 792, "constitutions ranked by DFT": 50, "forms that DFT began to relax": 14}, "other_forms": [{"form": "[Co(NO₃)₂(H₂O)₄]", "spin": "quartet", "shape": "octahedral", "donors": {"O of NO₃": 2, "H₂O": 4}, "free_energy_above_it_with_no_outer_waters_kJ_per_mol": {"ωB97M-V": 5.7, "PBE0-D3(BJ)": 0.5, "r²SCAN-D4": 6.9, "LC-ωPBE-D3(BJ)": 5.5}}, {"form": "[Co(NO₃)₂(H₂O)₃]", "spin": "quartet", "shape": "octahedral", "donors": {"O of NO₃": 3, "H₂O": 3}, "free_energy_above_it_with_no_outer_waters_kJ_per_mol": {"ωB97M-V": 4.5, "PBE0-D3(BJ)": -0.8, "r²SCAN-D4": 5.4, "LC-ωPBE-D3(BJ)": 1.1}}], "B3LYP-D4_harmonic_wavenumbers_cm⁻¹": "50 56 62 75 83 89 114 116 129 138 140 149 163 173 183 186 196 238 272 312 335 385 440 447 568 603 615 716 719 766 768 827 828 1102 1104 1322 1332 1500 1508 1580 1584 1593 3749 3751 3752 3825 3826 3827", "B3LYP-D4_atoms_Å": "Co 0.000 0.000 0.000; O -0.241 -0.143 2.194; N 0.963 -0.468 2.416; O 1.702 -0.558 1.396; O 1.379 -0.680 3.548; O 0.009 0.297 -2.208; N 0.864 -0.612 -2.421; O 1.285 -1.217 -1.395; O 1.256 -0.885 -3.549; O -1.827 1.080 0.008; O -1.102 -1.828 0.034; O 1.053 1.848 -0.019; H -2.628 0.538 0.096; H -1.981 1.652 -0.761; H -1.934 -1.789 0.533; H -1.340 -2.180 -0.839; H 0.592 2.571 -0.474; H 1.290 2.202 0.854", "forms_compared_with_outer_waters": {"about": "Each is from its own search, and as DFT left it. Their free energies are by ωB97M-V and the learned potential's vibrations, and are unsure by about 10 kJ/mol. ", "forms": [{"form": "[Co(NO₃)₂(H₂O)₃]", "spin": "quartet", "shape": "octahedral", "donors": {"O of NO₃": 3, "H₂O": 3}, "free_energy_kJ_per_mol": 0}, {"form": "[Co(NO₃)₂(H₂O)₄]", "spin": "quartet", "shape": "octahedral", "donors": {"O of NO₃": 2, "H₂O": 4}, "free_energy_kJ_per_mol": 2}]}, "its_clusters_with_outer_waters": [{"its_form_in_this_cluster": {"form": "[Co(NO₃)₂(H₂O)₃]", "spin": "quartet", "shape": "octahedral", "donors": {"O of NO₃": 3, "H₂O": 3}}, "hydrogen_bonds_given_to_the_outer_waters": 6, "hydrogen_bonds_taken_from_them": 6, "ωB97M-V_charge_on_them_e": 0.21, "B3LYP-D4_bonds_to_the_centre_Å": {"O of NO₃": [2.144, 2.196, 2.218], "H₂O": [2.071, 2.073, 2.107]}, "ωB97M-V_chemical_potential_less_that_with_no_outer_waters_kJ_per_mol": -19.1}], "the_first_cluster's_B3LYP-D4_atoms_Å": "Co 0.000 0.000 0.000; O 0.256 -0.372 2.096; N 1.213 -1.107 2.517; O 1.886 -1.756 1.713; O 1.434 -1.139 3.739; O 0.124 0.143 -2.187; N 0.805 -0.922 -2.300; O 1.068 -1.517 -1.216; O 1.179 -1.340 -3.386; O -1.339 1.590 0.346; O -1.605 -1.308 0.006; O 1.634 1.272 0.102; H -2.103 1.323 0.911; H -0.943 2.445 0.678; H -2.374 -0.922 0.481; H -1.917 -1.598 -0.897; H 1.601 2.022 -0.549; H 1.676 1.713 0.995; O 4.600 2.066 2.311; H 4.978 1.724 3.135; H 4.500 1.275 1.725; O 1.324 3.457 -1.445; H 0.797 3.237 -2.259; H 2.086 3.975 -1.745; O -2.274 -2.047 -2.461; H -3.004 -2.681 -2.526; H -2.586 -1.236 -2.943; O 1.040 1.455 4.801; H 0.113 1.648 5.009; H 1.050 0.509 4.546; O 4.069 0.004 0.533; H 3.229 0.423 0.241; H 3.766 -0.786 1.010; O 1.899 2.593 2.437; H 1.556 2.196 3.273; H 2.882 2.501 2.482; O -3.311 0.226 1.582; H -2.978 0.070 2.502; H -4.261 0.402 1.651; O -0.092 3.885 0.948; H 0.363 3.909 0.077; H 0.613 3.584 1.561; O -1.947 -0.225 3.869; H -1.103 -0.210 3.371; H -1.898 0.533 4.471; O -3.093 0.229 -3.705; H -2.917 0.989 -3.099; H -2.557 0.409 -4.492; O -2.525 2.335 -2.030; H -3.202 2.999 -1.835; H -2.135 2.076 -1.159; O -0.213 2.634 -3.519; H -1.089 2.675 -3.070; H 0.033 1.697 -3.407"}], "run_times": ["a search by a learned potential (OrbMol-v2, with a cheap continuum), with single points by B3LYP-D4 in C-PCM water in PySCF, 4 runs (3 to 20 atoms): 18 to 577 s each on 8 vCPUs (AMD EPYC).", "relaxation of the likeliest forms by B3LYP-D4 in C-PCM water, in PySCF, 3 runs (20 atoms): 1,533 to 3,416 s each on 8 vCPUs (AMD EPYC).", "a search by a learned potential (OrbMol-v2, with a cheap continuum), with single points and forces by B3LYP-D4 in C-PCM water in PySCF, 2 runs (20 atoms): 516 to 536 s each on 8 vCPUs (AMD EPYC).", "relaxation of the likeliest forms by B3LYP-D4 in C-PCM water, in PySCF, 2 runs (3 to 4 atoms): 17 to 21 s each on 4 vCPUs (AMD EPYC).", "vibrations by B3LYP-D4 in C-PCM water, in PySCF, 2 runs (3 to 4 atoms): 5 to 14 s each on 4 vCPUs (AMD EPYC, Intel Xeon).", "def2-TZVPD single points in PySCF, in four functionals in SMD water, and in ωB97M-V also in C-PCM and a vacuum, 10 runs (3 to 21 atoms): 11 to 1,617 s each on 4 vCPUs (AMD EPYC, Intel Xeon).", "vibrations by B3LYP-D4 in C-PCM water, in PySCF, 5 runs (17 to 21 atoms): 541 to 1,031 s each on 16 vCPUs (AMD EPYC, Intel Xeon).", "a search of outer waters by a learned potential (OrbMol-v2, with a cheap continuum), 6 runs (40 to 57 atoms): 620 to 1,259 s each on 32 vCPUs (AMD EPYC, Intel Xeon).", "relaxation with outer waters by B3LYP-D4 in C-PCM water, in PySCF, 3 runs (54 to 57 atoms): 991 to 2,706 s each on 32 vCPUs (AMD EPYC).", "vibrations with outer waters by B3LYP-D4 in C-PCM water, in PySCF, 11 runs (40 to 56 atoms): 1,091 to 2,304 s each on 32 vCPUs (AMD EPYC, Intel Xeon).", "def2-TZVPD single points in PySCF, in three functionals in SMD water, 3 runs (54 to 57 atoms): 825 to 1,635 s each on 32 vCPUs (AMD EPYC, Intel Xeon).", "relaxation with outer waters by B3LYP-D4 in C-PCM water, in PySCF, 3 runs (40 atoms): 320 to 703 s each on 16 vCPUs (AMD EPYC, Intel Xeon).", "def2-TZVPD single points in PySCF, in three functionals in SMD water, 3 runs (40 atoms): 1,095 to 1,129 s each on 8 vCPUs (Intel Xeon).", "a search by a learned potential (OrbMol-v2, with a cheap continuum), with single points by B3LYP-D4 in C-PCM water in PySCF (21 atoms): 411 s on 16 vCPUs (AMD EPYC).", "relaxation of the likeliest forms by B3LYP-D4 in C-PCM water, in PySCF, 2 runs (21 atoms): 1,744 to 2,526 s each on 16 vCPUs (AMD EPYC).", "a search by a learned potential (OrbMol-v2, with a cheap continuum), with single points and forces by B3LYP-D4 in C-PCM water in PySCF, 2 runs (21 atoms): 629 to 634 s each on 16 vCPUs (AMD EPYC)."]}